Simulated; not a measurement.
{"formula": "SbICl6", "space_group": "P-1", "property": "effective masses", "method": {"name": "r²SCAN+rVV10 without spin–orbit coupling or phonons, as the bare bands' conductivity masses, averaged over each edge's carriers at 300 K", "program": "The DFT code and BoltzTraP2 26.3.1", "known_error": "We have no test on bands as narrow as its holes', whose masses depend strongly on the functional, and whose real carriers often hop as small polarons, while in our tests the electrons' masses of 12 semiconductors were 8% off HSE06's."}, "notes": ["A carrier's mass is the harmonic mean over directions.", "The distance to the next band is the least at one k-point, among the states within 0.1 eV of the edge.", "Spin–orbit coupling on its heavy atoms can change the masses markedly.", "Coordinates of k are in the reciprocal axes of the conventional cell.", "The remaining notes are on the crystal's structure and ground state.", "The gap of a halide in r²SCAN+rVV10 is typically 25 to 35% too narrow, by our tests.", "With spin–orbit coupling a gap in r²SCAN+rVV10 is usually too narrow, so it needn't be nearer the real one than the gap without."], "caution": "Some of these results are doubtful; see the notes after them.", "structure": {"cell": {"a": 6.538, "b": 7.08, "c": 6.817, "alpha": 105.85, "beta": 93.8, "gamma": 120.81}, "sites": [["Sb", "1a", 0, 0, 0], ["I", "1g", 0, 0.5, 0.5], ["Cl", "2i", 0.1433, 0.7247, 0.8989], ["Cl", "2i", 0.2328, 0.2083, 0.7959], ["Cl", "2i", 0.346, 0.2343, 0.2897]], "relaxed_in": "r²SCAN+rVV10", "starting_structure": "a calculated one from the Alexandria database"}, "values": {"electron_mass_mₑ": 1.1, "electron_masses_by_direction_mₑ": {"at 16° from [111]": 0.62, "at 18° from [11−1]": 1.1, "at 17° from b": 3.8}, "electron_density_of_states_mass_mₑ": 1.3, "effective_density_of_conduction_states_at_300_K_per_cm3": 3.5e+19, "conduction_bottom_at": "Γ", "distance_to_the_next_conduction_band_eV": 1.05, "hole_mass_mₑ": 8.2, "hole_masses_by_direction_mₑ": {"at 10° from [111]": 3.9, "at 9° from a": 14, "at 16° from [11−1]": 26}, "hole_density_of_states_mass_mₑ": 11, "effective_density_of_valence_states_at_300_K_per_cm3": 8.6e+20, "valence_top_at": "Γ", "distance_to_the_next_valence_band_eV": 0.01}, "ground_state": {"method": "r²SCAN+rVV10", "program": "dft", "energy_above_hull_meV_per_atom": 38, "magnetic_order": "none"}, "notes_on_the_results": {"notes": ["With spin–orbit coupling the valence top is at the zone-boundary point k = (0.5, −0.5, 0), so the holes' masses may differ from these.", "The remaining notes are on the crystal's structure and ground state.", "The crystal's relaxation moved far from the starting structure."]}, "run_times": {"this_property": ["r²SCAN+rVV10 single point with band energies, 5 runs (8 atoms, 48 k-points): from 6 s (bands at 110 k-points) to 11 s (bands at 320 k-points) on 16 vCPUs (Intel Xeon), summing to 45 s.", "BoltzTraP2, band interpolation and Boltzmann transport (8 atoms, 3 bands, 633 irreducible k-points): 7 s on 4 vCPUs (AMD EPYC).", "Together these used 12 vCPU-minutes."]}}